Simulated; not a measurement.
{"fragment": "CHCHCCHCH", "formula": "C5H4", "face": "δ-Ni₂Si(100)", "about": "Part of a network of reactions for the thermal atomic layer deposition of Ni2Si on itself. The slab was cut from the crystal at rev-vdW-DF2's lattice (a = 5.016, b = 3.715, c = 7.040 Å), and is 6.9 Å thick, with its lowest 44% of atoms held and Ni outermost. In rev-vdW-DF2 it had the lowest surface energy, by only 1 to 3%, of 57 endings of 9 low-index faces that aren't polar, each in its smallest cell, at chemical potentials midway between those of the film's equilibria with its two neighbouring solids. In rev-vdW-DF2's tests of this slab with Cl, CO and an adatom, a finer k-mesh than the energies' moved an energy of adsorption by up to 0.007 eV (0.5%), a wider cell (where the site was the same) by 0.009 eV (0.7%), and more held layers by 0.07 eV (5.0%), where the percentages are of those energies' mean size. The film is taken to be this form of the crystal, though it may grow in another, or be amorphous.", "method": "Plane-wave PAW DFT. rev-vdW-DF2 made the structures and vibrations, from starts that learned potentials proposed, and r²SCAN+rVV10, optB88-vdW and RPBE are single points on those structures. optB88-vdW is close kin to rev-vdW-DF2, so their agreement shows little, and RPBE has no dispersion, so it binds large fragments too weakly. A star marks what is adsorbed. Each fragment is alone in its cell on a clean face, where a film that grows is crowded and rough. Energies are electronic, with no zero-point energy unless they say so. The slab is Ni48Si24, with its lowest 32 atoms held, in a cell of 1.05 nm² by 22.5 Å, with a dipole correction. Its k-mesh is 2×2 shifted for structures and 3×3 for energies, which are extrapolated from a Gaussian smearing of 0.2 eV. Each energy had a search for lower electronic states. rev-vdW-DF2's also tested for a magnet, and the other methods have spin only where it found one. Free molecules and solids were relaxed in rev-vdW-DF2 too, in cells and meshes of their own, and each method has one cutoff for them and the slab. Atoms count as bonded within 1.22 times the sum of their covalent radii plus 0.1 Å, and hollows of different stacking aren't told apart. Wavenumbers are with the slab held still, so by the reduced mass the stretch of a bond to one of its atoms is too low, by up to about half where that atom is much the lighter.", "search": "The learned potential PET-MAD relaxed 112 starts, which were made by docking it at random sites. It then tried 96 changes to the lowest. Another learned potential relaxed 144 more starts. DFT relaxed 5 of the proposed structures.", "known_errors": ["Against 9 binding energies of H, O and small molecules on Ru, Rh and Ir, derived from measurements, the mean absolute error was 0.33 eV (29% of the mean size) in rev-vdW-DF2, 0.49 (43%) in r²SCAN+rVV10, 0.33 (29%) in optB88-vdW and 0.29 (25%) in RPBE. In rev-vdW-DF2, all of them were too strong. RPBE's error is mostly that of NH₃ and two alkanes, which it binds too weakly or not at all. In rev-vdW-DF2, 7 differences between them of over 0.2 eV (0.61 on average) were 25% off, and 100% had the right sign. So rev-vdW-DF2 missed our pass mark (0.2 eV and 25%, with differences under 50% off and 85% right in sign). Trends between faces are barely tested. No measured case had a halogen, a precursor or a large ligand, or was on Mo or a compound.", "A random 75 early fragments were searched again, about three times as hard and from another seed. In rev-vdW-DF2 that found a state over 0.1 eV lower (3% of a mean formation energy) in 6 of them, by at most 0.8 eV. The larger ones among them had had about 50 to 65 starts on PET-MAD, where later ones have 112."], "first_starts_that_became_something_else_on_PET-MAD": {"cyclo[C(CHCH)CHCH]*": 6, "cyclo[CCHCHCHCH]*": 3}, "formation_energy_eV": {"reaction": "5 CH4(g) → CHCHCCHCH* + 8 H2(g)", "rev-vdW-DF2": 5.63, "r²SCAN+rVV10": 6.09, "optB88-vdW": 5.74, "RPBE": 7.24, "range": "1.61 eV, 26% of their mean size (0.46 eV without RPBE)", "signs": "agree"}, "in_rev-vdW-DF2": {"bonded": "C to 2 Ni (×2); C to 1 Ni (×2); C to 1 Ni and 1 Si", "bonds_to_the_slab_Å": {"C1–Ni(s)": [1.9, 2.15], "C3–Ni(s)": [2.09], "C5–Ni(s)": [2.03, 2.06], "C6–Ni(s)": [2.06], "C8–Si(s)": [1.87], "C8–Ni(s)": [2.1]}, "own_bonds_Å": {"C1–H2": 1.1, "C1–C3": 1.4, "C3–H4": 1.1, "C3–C5": 1.44, "C5–C6": 1.43, "C6–H7": 1.1, "C6–C8": 1.41, "C8–H9": 1.1}, "bader_charge_e": -1.36, "bader_charges_e": {"C1": -0.29, "H2": 0.03, "C3": -0.07, "H4": 0.04, "C5": -0.34, "C6": -0.06, "H7": 0.04, "C8": -0.77, "H9": 0.04}, "work_function_eV": {"clean": 4.95, "with_it": 4.38}, "d_band_centre_of_the_bonded_atoms_when_clean_eV": -1.43, "largest_move_of_a_slab_atom_Å": 0.4, "wavenumbers_cm-1": "168 196 222 267 323 396 432 462 508 544 651 761 792 901 910 962 1087 1158 1207 1242 1276 1377 1405 2966 2979 2995 3019", "poses_and_their_eV_above_it_on_the_structures_mesh": [["C to 2 Ni (×2); C to 1 Ni (×2); C to 1 Ni and 1 Si", 0.0], ["C to 1 Ni and 1 Si (×2); C to 1 Ni (×3)", 0.18], ["C to 1 Ni and 1 Si (×2); C to 1 Ni; C to 3 Ni", 0.33], ["C to 2 Ni; C to 1 Ni; C to 1 Ni and 1 Si (×2)", 0.36], ["C to 2 Ni (×2); C to 1 Ni; C to 2 Ni and 1 Si", 0.44]], "structure_Å": "C1 0.00 0.00 1.30; H2 0.84 -0.29 1.94; C3 -1.27 -0.12 1.88; H4 -1.35 -0.49 2.92; C5 -2.50 0.01 1.16; C6 -3.77 0.14 1.79; H7 -3.75 0.50 2.83; C8 -5.02 0.08 1.14; H9 -5.88 0.44 1.71; Ni(s) 0.53 0.57 -0.44; Ni(s) -1.29 -1.26 0.13; Ni(s) -3.68 1.32 0.10; Si(s) -5.39 -0.44 -0.62"}, "run_times": ["a search for a fragment's poses with the learned potential PET-MAD (81 atoms): 916 s on 16 vCPUs (AMD EPYC).", "relaxations with a learned potential, and not DFT (81 atoms): 32 s on one shared H100.", "rev-vdW-DF2 relaxation of a slab, 6 runs (72 to 81 atoms): 23 to 160 s each on 16 vCPUs (AMD EPYC).", "rev-vdW-DF2 single point on a slab, with a search for lower electronic states, 3 runs (72 to 81 atoms): 21 to 287 s each on 16 vCPUs (AMD EPYC).", "r²SCAN+rVV10 single point on a slab, with a search for lower electronic states, 2 runs (72 to 81 atoms): 89 to 112 s each on 16 vCPUs (AMD EPYC).", "optB88-vdW single point on a slab, with a search for lower electronic states, 2 runs (72 to 81 atoms): 32 to 45 s each on 16 vCPUs (AMD EPYC).", "RPBE single point on a slab, with a search for lower electronic states, 2 runs (72 to 81 atoms): 26 to 29 s each on 16 vCPUs (AMD EPYC).", "rev-vdW-DF2 force constants of an adsorbate by finite differences in the DFT code, 2 runs (81 atoms): 300 to 350 s each on 16 vCPUs (AMD EPYC)."]}